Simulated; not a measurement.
{"material": "amorphous SiO₂/largely crystalline HfO₂ with an oxide layer of 50% Ce and 50% Po", "family": "dipole layers between amorphous silica and largely crystalline hafnia", "design": {"dopant": "Ce", "codopant": "Po", "share": 50}, "added_cations_1e14_per_cm2": {"Ce": 3.63, "Po": 3.63}, "method": "Learned potentials made this structure. NEP89 quenched the two films, and PET-MAD relaxed them, and then, with every mass set to 25 u, melted the middle of the stack at 5000 K, held it at 3200 K for 4.5 ps, cooled it to 1400 K in 9 ps and then to 100 K, and relaxed it. r²SCAN at 500 eV (PAW, Γ point, dipole correction) then relaxed it for up to 12 steps, towards 0.12 eV/Å. Atoms tagged 0 stayed where the potentials put them, and those tagged 2 moved as one body. The undoped stacks' and crystalline oxides' values were calculated beforehand in the DFT code, with the same PAW files. A threshold shift is the vacuum step of a blank, which is the same stack with a layer of HfO₂, less this stack's.", "check_against_measurements": "This method missed its check: for six elements, differences between mean shifts were 0.32 V off, where 0.25 was allowed and predicting no change gives 0.44. That supports a large change's direction, and not its size. The other quantities are unchecked. No measured shift was compared for Ce. No measured shift was compared for Po.", "limits": "There is no silicon channel, gate metal or fixed charge, and the layer was put at the interface by hand. The potentials have no explicit long-range electrostatics. PET-MAD's energies favour large dipoles more than r²SCAN's do, so it probably exaggerates differences between layers. The slab's free faces can set its gap. The melt's height is fixed by an assumed volume for each oxide, which the added thickness mostly repeats.", "note": "This is one small glass. Its step scatters from glass to glass by 0.6 to 1.2 V, depending on the layer, so only the mean of many is a prediction. A state's shares are as the DFT code divides it among the atoms, and another division would give other shares.", "zero_of_the_shifts": "The blank only adds HfO₂ to HfO₂, which should shift nothing, yet its vacuum step lies 0.26 ± 0.05 V from that of the stack with no layer, for an unknown cause. So the zero of these shifts is unsure by about that much, and those from the blank were mostly more negative than the measured ones.", "threshold_shift_of_all_cells_V": {"mean": -0.741, "standard_error": 0.06, "cells": 122, "mean_from_the_stack_with_no_layer": -0.474}, "r2SCAN": {"vacuum_step_hafnia_less_silica_eV": 0.439, "slab_gap_eV": 0.802, "highest_filled_state_shares": {"O": 0.94, "Si": 0.0, "Hf": 0.05, "Ce": 0.0, "Po": 0.0}, "lowest_empty_state_shares": {"O": 0.05, "Si": 0.0, "Hf": 0.0, "Ce": 0.91, "Po": 0.03}, "threshold_shift_V": -1.53, "largest_force_left_eV_per_angstrom": 0.846, "dopants": {"Ce": {"effective_coordination_number": 4.52, "oxygen_bond_angstrom": 2.189, "share_of_its_oxygens_on_Si": 0.14, "share_of_its_oxygens_on_Hf": 0.67}, "Po": {"effective_coordination_number": 3.8, "oxygen_bond_angstrom": 2.094, "share_of_its_oxygens_on_Si": 0.25, "share_of_its_oxygens_on_Hf": 0.5}}, "Si_O_Si_bridges": 43, "oxygens_on_one_Si": 10, "O_O_bonds": 0}, "structure_from_the_learned_potentials": {"cell_angstrom": [10.5, 10.5, 30.0], "elements": "O O O Si O O Si Si O O O O O O Si O O Si Si O O O Si O O Si Si Si Si O O O Si Si O O O O O O O O O Si O Si O O O O O O Si Si Si O Si O Si O Si O O Si O Si Si O O O O O O O Hf Hf O O O Hf O O O Hf O Hf Hf O O O O Hf O Hf O O Hf O Hf O Hf O O Hf O Hf O O O O O O Hf O O O O Hf Hf Hf O O O O O Hf O Hf O O O Hf Hf Hf O O Hf O Hf O O O O O O O O Ce O Ce Po O O Ce O O Po Ce O O O Po O O Po O O O", "tags": "010101000100110001111001111100000010100001110011001100111000000011110011212111122111122221111111211112222122122221112211222111121211211221221121111111111111111111111111", "positions_angstrom": [[1.491, 1.993, 8.989], [4.15, 2.084, 10.254], [9.067, 2.102, 5.483], [4.987, 1.07, 14.28], [9.126, 8.83, 7.64], [3.597, 5.85, 12.221], [10.117, 4.784, 8.364], [3.852, 3.66, 6.652], [1.049, 8.034, 7.707], [5.629, 8.323, 9.746], [8.272, 7.332, 5.64], [5.706, 0.946, 8.21], [7.218, 2.116, 10.003], [0.471, 10.085, 9.249], [5.2, 6.271, 7.266], [8.322, 10.027, 5.445], [3.523, 3.583, 8.212], [1.195, 0.756, 10.054], [4.457, 5.241, 13.466], [3.549, 4.6, 14.671], [9.38, 6.48, 12.016], [2.605, 4.09, 5.74], [10.39, 8.672, 8.643], [0.36, 1.589, 11.205], [1.292, 6.169, 10.926], [1.108, 2.907, 11.87], [6.472, 9.247, 10.699], [10.417, 5.435, 11.308], [1.323, 4.971, 6.114], [8.034, 4.657, 5.837], [4.728, 7.453, 6.26], [4.507, 6.543, 8.714], [7.152, 0.854, 8.961], [3.943, 8.838, 6.556], [3.146, 7.896, 10.618], [4.949, 4.838, 6.562], [0.146, 4.167, 12.306], [9.481, 3.463, 7.66], [6.614, 1.457, 5.764], [8.233, 0.871, 7.742], [0.058, 4.29, 5.374], [7.535, 10.069, 9.817], [5.422, 6.395, 14.069], [4.118, 7.959, 9.353], [1.112, 4.947, 7.742], [1.286, 8.006, 6.095], [1.11, 1.757, 16.441], [2.585, 0.235, 10.815], [4.82, 10.1, 6.13], [6.773, 6.34, 7.528], [9.876, 4.767, 9.934], [9.758, 8.026, 10.022], [9.26, 3.594, 6.043], [5.319, 1.043, 6.62], [2.842, 2.84, 9.484], [4.252, 2.002, 15.382], [4.047, 0.801, 11.317], [9.29, 6.03, 7.725], [9.034, 8.709, 6.016], [0.013, 8.662, 5.366], [8.076, 6.075, 6.644], [2.578, 8.879, 5.706], [1.52, 6.485, 5.617], [8.101, 0.973, 6.119], [7.478, 8.362, 11.619], [2.479, 6.916, 11.754], [9.111, 8.047, 11.541], [5.352, 10.3, 11.246], [3.565, 8.89, 8.135], [4.25, 2.17, 6.224], [4.184, 1.229, 12.858], [1.538, 9.024, 15.462], [6.905, 5.356, 23.927], [4.927, 10.068, 14.875], [4.193, 5.593, 24.027], [5.82, 8.849, 19.84], [5.255, 3.976, 12.728], [3.391, 1.396, 18.566], [1.839, 7.613, 13.032], [4.31, 1.69, 24.066], [8.217, 0.242, 24.069], [7.395, 4.223, 20.551], [1.149, 6.128, 17.832], [0.807, 8.724, 19.5], [5.765, 0.199, 20.702], [6.974, 7.284, 23.241], [1.411, 3.549, 22.458], [5.271, 7.306, 24.46], [10.491, 3.474, 24.046], [1.812, 2.446, 13.216], [1.746, 3.71, 20.487], [4.661, 3.672, 16.445], [4.77, 5.627, 17.177], [3.128, 6.878, 17.821], [8.312, 1.245, 21.655], [2.318, 8.728, 18.211], [9.567, 9.064, 23.862], [0.134, 5.195, 21.912], [8.462, 9.101, 17.195], [9.679, 7.647, 16.672], [9.018, 0.458, 19.904], [8.033, 8.042, 24.634], [8.32, 6.166, 22.096], [9.183, 5.093, 23.621], [5.7, 1.94, 22.634], [6.187, 6.468, 15.922], [2.724, 2.1, 22.985], [4.903, 5.38, 22.212], [8.73, 10.052, 15.41], [2.339, 5.006, 23.464], [2.988, 10.482, 24.226], [8.492, 8.997, 22.152], [6.395, 3.862, 22.479], [7.336, 1.485, 18.995], [6.618, 7.01, 20.357], [0.137, 5.054, 15.356], [10.266, 6.753, 24.107], [4.182, 8.92, 23.696], [9.622, 5.655, 17.069], [5.299, 1.608, 19.347], [4.64, 3.641, 24.541], [5.501, 0.001, 24.187], [8.028, 3.28, 23.525], [0.536, 10.282, 20.657], [5.148, 10.081, 18.203], [1.072, 5.455, 19.799], [4.996, 3.22, 20.535], [9.394, 1.785, 23.403], [3.121, 5.368, 19.264], [0.215, 0.336, 24.014], [9.784, 4.709, 19.04], [8.36, 6.123, 20.091], [6.837, 0.1, 22.561], [8.118, 3.326, 18.612], [7.661, 5.598, 18.163], [2.886, 7.334, 23.922], [1.696, 0.204, 22.493], [9.398, 2.101, 14.198], [1.303, 6.811, 22.715], [5.808, 8.754, 22.293], [0.348, 1.884, 22.001], [8.153, 5.982, 15.378], [0.845, 8.78, 22.83], [3.274, 9.554, 21.939], [9.752, 8.997, 12.681], [4.484, 7.483, 19.182], [2.163, 3.571, 10.779], [5.166, 5.228, 19.688], [6.851, 8.11, 16.732], [0.34, 7.941, 14.558], [6.4, 3.797, 11.004], [6.271, 4.263, 15.449], [5.815, 3.235, 18.042], [1.536, 3.371, 15.096], [4.098, 7.896, 16.325], [10.015, 9.836, 18.374], [3.713, 9.858, 16.652], [8.214, 4.004, 14.575], [9.703, 2.102, 19.088], [7.914, 3.844, 12.21], [8.784, 3.652, 16.728], [8.387, 0.474, 13.678], [6.585, 1.518, 14.143], [9.913, 7.257, 19.64], [1.622, 2.361, 18.356], [7.684, 9.336, 19.151], [2.658, 3.737, 17.102], [1.703, 7.144, 20.74]]}, "structure_after_r2SCAN": {"cell_angstrom": [10.5, 10.5, 30.0], "elements": "O O O Si O O Si Si O O O O O O Si O O Si Si O O O Si O O Si Si Si Si O O O Si Si O O O O O O O O O Si O Si O O O O O O Si Si Si O Si O Si O Si O O Si O Si Si O O O O O O O Hf Hf O O O Hf O O O Hf O Hf Hf O O O O Hf O Hf O O Hf O Hf O Hf O O Hf O Hf O O O O O O Hf O O O O Hf Hf Hf O O O O O Hf O Hf O O O Hf Hf Hf O O Hf O Hf O O O O O O O O Ce O Ce Po O O Ce O O Po Ce O O O Po O O Po O O O", "tags": "010101000100110001111001111100000010100001110011001100111000000011110011212111122111122221111111211112222122122221112211222111121211211221221121111111111111111111111111", "positions_angstrom": [[1.491, 1.993, 8.989], [4.13, 2.042, 10.177], [9.067, 2.102, 5.483], [5.27, 1.12, 13.968], [9.126, 8.83, 7.64], [3.633, 5.691, 12.039], [10.117, 4.784, 8.364], [3.852, 3.66, 6.652], [1.049, 8.034, 7.707], [5.726, 8.3, 9.661], [8.272, 7.332, 5.64], [5.706, 0.946, 8.21], [7.173, 2.124, 10.005], [0.433, 10.104, 9.229], [5.2, 6.271, 7.266], [8.322, 10.027, 5.445], [3.523, 3.583, 8.212], [1.163, 0.764, 10.046], [4.474, 5.091, 13.314], [3.608, 4.488, 14.555], [9.401, 6.524, 12.006], [2.605, 4.09, 5.74], [10.39, 8.672, 8.643], [0.347, 1.619, 11.192], [1.302, 6.241, 10.915], [1.133, 2.94, 11.861], [6.506, 9.228, 10.676], [10.434, 5.487, 11.3], [1.323, 4.971, 6.114], [8.034, 4.657, 5.837], [4.728, 7.453, 6.26], [4.507, 6.543, 8.714], [7.152, 0.854, 8.961], [3.943, 8.838, 6.556], [3.242, 7.898, 10.624], [4.949, 4.838, 6.562], [0.168, 4.206, 12.266], [9.481, 3.463, 7.66], [6.614, 1.457, 5.764], [8.233, 0.871, 7.742], [0.058, 4.29, 5.374], [7.573, 10.106, 9.848], [5.499, 6.26, 13.788], [4.178, 7.976, 9.344], [1.112, 4.947, 7.742], [1.286, 8.006, 6.095], [1.004, 1.731, 16.28], [2.551, 0.21, 10.769], [4.82, 10.1, 6.13], [6.773, 6.34, 7.528], [9.916, 4.807, 9.922], [9.752, 7.995, 9.976], [9.26, 3.594, 6.043], [5.319, 1.043, 6.62], [2.835, 2.833, 9.469], [4.637, 1.937, 15.188], [4.029, 0.76, 11.23], [9.29, 6.03, 7.725], [9.034, 8.709, 6.016], [0.013, 8.662, 5.366], [8.076, 6.075, 6.644], [2.578, 8.879, 5.706], [1.52, 6.485, 5.617], [8.101, 0.973, 6.119], [7.531, 8.401, 11.625], [2.575, 6.864, 11.719], [9.165, 8.07, 11.515], [5.316, 10.248, 11.132], [3.565, 8.89, 8.135], [4.25, 2.17, 6.224], [4.18, 1.207, 12.74], [2.028, 9.849, 14.848], [7.186, 5.43, 23.408], [5.454, 10.12, 14.554], [4.474, 5.667, 23.508], [6.039, 8.957, 19.491], [5.313, 3.849, 12.542], [3.946, 1.922, 17.668], [2.048, 7.531, 13.055], [4.59, 1.764, 23.547], [8.498, 0.316, 23.55], [7.639, 4.281, 20.065], [1.334, 6.474, 17.42], [0.928, 8.791, 18.869], [6.069, 0.348, 20.224], [7.255, 7.358, 22.721], [1.692, 3.623, 21.938], [5.552, 7.38, 23.94], [10.772, 3.547, 23.527], [1.832, 2.481, 13.193], [1.864, 3.639, 19.84], [4.504, 3.568, 16.343], [4.779, 5.609, 16.906], [3.323, 7.048, 17.481], [8.583, 1.346, 21.142], [2.513, 8.975, 17.662], [9.848, 9.138, 23.343], [0.439, 5.254, 21.366], [8.469, 9.312, 16.789], [9.769, 7.933, 16.128], [9.281, 0.596, 19.399], [8.314, 8.116, 24.114], [8.601, 6.24, 21.576], [9.464, 5.167, 23.101], [5.981, 2.014, 22.114], [6.186, 6.472, 15.676], [3.004, 2.174, 22.465], [5.184, 5.454, 21.693], [8.808, 10.289, 15.002], [2.62, 5.08, 22.944], [3.269, 10.556, 23.707], [8.773, 9.071, 21.632], [6.676, 3.936, 21.959], [7.695, 1.571, 18.373], [6.806, 7.082, 19.901], [0.325, 5.38, 15.041], [10.547, 6.827, 23.587], [4.463, 8.994, 23.177], [9.71, 5.967, 16.59], [5.66, 1.744, 18.828], [4.921, 3.714, 24.022], [5.782, 0.075, 23.667], [8.309, 3.354, 23.006], [0.811, 10.34, 20.073], [5.474, 10.183, 17.802], [1.266, 5.492, 19.257], [5.218, 3.294, 20.091], [9.675, 1.859, 22.884], [3.292, 5.509, 18.941], [0.496, 0.41, 23.494], [9.943, 4.88, 18.503], [8.54, 6.226, 19.596], [7.118, 0.174, 22.041], [8.359, 3.486, 18.08], [7.739, 5.652, 17.694], [3.167, 7.408, 23.403], [1.977, 0.278, 21.974], [9.477, 2.295, 13.855], [1.584, 6.885, 22.196], [6.089, 8.828, 21.774], [0.638, 1.949, 21.481], [8.153, 6.045, 15.043], [1.126, 8.854, 22.31], [3.578, 9.659, 21.392], [9.908, 9.108, 12.492], [4.63, 7.665, 18.805], [2.171, 3.585, 10.742], [5.374, 5.303, 19.272], [6.998, 8.101, 16.422], [0.717, 8.567, 14.43], [6.332, 3.88, 10.761], [6.198, 4.228, 15.264], [6.145, 3.43, 17.674], [1.133, 3.405, 15.02], [4.334, 7.922, 15.917], [10.164, 10.004, 17.814], [4.078, 9.968, 16.234], [7.985, 4.105, 14.234], [10.047, 2.282, 18.614], [7.888, 4.131, 11.827], [9.072, 3.791, 16.21], [8.58, 0.659, 13.245], [6.782, 1.684, 13.555], [9.922, 7.418, 18.905], [1.748, 2.116, 18.175], [7.896, 9.463, 18.775], [2.403, 3.772, 16.942], [1.741, 7.275, 20.172]]}, "run_times": ["melt and quench of 2 cells with the learned potential PET-MAD, 64 runs (168 atoms): 2,161 to 6,933 s each on 4 vCPUs (AMD EPYC, Intel Xeon).", "r²SCAN relaxation, 127 runs (168 atoms): 713 to 6,654 s each on 16 vCPUs (AMD EPYC, Intel Xeon).", "HSE06 single point, 4 runs (168 atoms): 959 to 1,657 s each on 16 vCPUs (AMD EPYC, Intel Xeon).", "r²SCAN relaxation, with no result as it passed its time limit: 21,604 s on 16 vCPUs (Intel Xeon)."]}